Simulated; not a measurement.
{"formula": "Sc2HfZn2", "space_group": "Cmcm", "property": "plasma frequency and Fermi velocity", "method": {"name": "r²SCAN", "program": "The DFT code and BoltzTraP2 26.3.1", "known_error": "In our tests on 28 metals, its plasma frequencies missed the measured ones by 13% in the median and were mostly too high, most of all in the magnets Fe and FeSn, at 1.7 and 2.6 times the measured."}, "notes": ["BoltzTraP2 interpolated the bands from 212 irreducible k-points. The sums over the Fermi surface are at 300 K, without spin–orbit coupling. The plasma frequency is Drude's, unscreened. All electrons are taken to have one mean free path λ, which isn't calculated. Correlations that make electrons heavier are left out."], "values": {"plasma_frequency_eV": 2.82, "rms_fermi_velocity_1e5_m_per_s": 2.4, "resistivity_times_mean_free_path_1e-16_ohm_m2": 16.8, "lowest_plasma_frequency_eV": 1.77, "highest_plasma_frequency_eV": 3.37, "resistivity_times_mean_free_path_along_best_axis_1e-16_ohm_m2": 12.4, "resistivity_times_mean_free_path_along_worst_axis_1e-16_ohm_m2": 40.2}, "structure": {"cell": {"a": 3.325, "b": 24.379, "c": 4.725}, "sites": [["Sc", "4c", 0, 0.0462, 0.25], ["Sc", "4c", 0, 0.2362, 0.25], ["Hf", "4c", 0, 0.8524, 0.25], ["Zn", "4c", 0, 0.4492, 0.25], ["Zn", "4c", 0, 0.6419, 0.25]], "relaxed_in": "r²SCAN", "starting_structure": "a calculated one from the Alexandria database"}, "ground_state": {"method": "r²SCAN", "program": "dft", "energy_above_hull_meV_per_atom": 83, "magnetic_order": "none"}, "notes_on_the_results": {"notes": ["The plasma frequency is 3.37 eV along a, 3.06 along c and 1.77 along b, with a root mean square of 2.82. On their own k-mesh, these sums have 1.01 states per eV and atom at the Fermi level.", "The resistivity times λ is 12.4 × 10⁻¹⁶ Ω m² along a, 13.8 along c and 40.2 along b, with a harmonic mean of 16.8."]}, "run_times": {"this_property": ["r²SCAN single point with band energies, 3 runs (10 atoms, 336 k-points): from 15 s (bands at 212 k-points) to 18 s (bands at 320 k-points) on 16 vCPUs (Intel Xeon), summing to 51 s.", "BoltzTraP2, band interpolation and Boltzmann transport, 2 runs (10 atoms, 8 bands): 3 s (96 irreducible k-points) and 3 s (212 irreducible k-points) on 4 vCPUs (Intel Xeon).", "Together these used 14 vCPU-minutes."]}}